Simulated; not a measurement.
{"formula": "LiMg4Os2H13", "space_group": "P6_3/mmc", "property": "point defect", "of": {"defect": "Li vacancy"}, "method": {"name": "r²SCAN supercell at one k-point, searched from several starting structures in PBEsol, corrected for its size, and set against HSE06's band edges", "program": "VASP 6.6.1, with our DFT code for the band edges and the permittivity, and pydefect 0.10.1 for the correction"}, "notes": ["Charges from +3 to −1 were calculated, in a supercell of 160 atoms whose images lie 9.4 Å apart. There, at one mean-value k-point, away from Γ, VASP relaxed 14 defect structures with PBEsol, and then, with r²SCAN, the best at each charge that the defect held. A relaxation stops, often at its first step in the second functional, once it is predicted to gain under 4 meV more in the first or 8 meV in the second, and that gain is counted. One that runs out of steps may have up to 50 meV left. The size correction (after Kumagai and Oba) uses a static permittivity of 8.5 to 18.9 by axis.", "Only the nearest neighbours are listed, so longer bonds may be left out. In such a compound of Os, HSE06's gap may be too wide as well as too narrow, and the levels' depths err with it. The edges' error also passes into the formation energies of charged states, and of those with a shallow or localised carrier.", "The remaining notes are on the crystal's structure and ground state.", "The gap in r²SCAN is typically 20 to 30% too narrow, by our tests.", "With spin–orbit coupling a gap in r²SCAN is usually too narrow, so it needn't be nearer the real one than the gap without."], "caution": "Some of these results are doubtful; see the notes after them.", "values": {"host_band_gap_eV": 4.59, "stable_charges": [1, -1], "further_charges_may_be_stable": true, "transition_levels": [{"charges": "+1/-1", "above_valence_band_eV": 1.96, "below_conduction_band_eV": 2.63}], "formation_energy_with_fermi_level_at_valence_band_top_eV": {"+1": -0.07, "-1": 3.85}, "formation_energy_with_fermi_level_in_mid_gap_eV": 1.56, "growth_for_these_energies": {"chemical_potentials_from_elements_at_0_K_eV": {"Li": -0.4}, "in_equilibrium_with": ["elemental Mg", "solid Li₄OsH₆ from the Materials Project", "solid Mg₂OsH₄ (structure by analogy)"]}}, "structure": {"cell": {"a": 4.696, "c": 18.359}, "sites": [["Li", "2c", "1/3", "2/3", 0.25], ["Mg", "4e", 0, 0, 0.1493], ["Mg", "4f", "1/3", "2/3", 0.5525], ["Os", "4f", "1/3", "2/3", 0.1046], ["H", "2b", 0, 0, 0.25], ["H", "12k", 0.1648, 0.3296, 0.0514], ["H", "12k", 0.4992, 0.9984, 0.1604]], "relaxed_in": "r²SCAN", "starting_structure": "a calculated one from the Materials Project"}, "ground_state": {"method": "r²SCAN", "program": "our DFT code", "energy_above_hull_meV_per_atom": 0, "magnetic_order": "none"}, "notes_on_the_results": {"notes": ["Aligned by the mean electrostatic potential, HSE06's valence-band top lies 0.60 eV below r²SCAN's, and its conduction-band bottom 0.28 eV above r²SCAN's, whose gap is 3.71 eV with the supercell's settings. These values leave out spin–orbit coupling, which narrows the ground state's gap by 0.13 eV. Unless it is said below, a deep level stays put while those edges move, so its depth changes by that edge's shift.", "The level (+1/−1) takes more than one electron at once (negative U), and there the charge 0 lies 1.04 eV higher with its hole self-trapped (and its self-interaction taken out).", "At a charge of −1, its 6 nearest H (at first 2.13 Å away) move by under 0.05 Å on average. At a charge of +1, one H atom nearby moves 2.9 Å, and then has 1 Os at 1.67 Å and 1 H at 1.92 Å, while one other H atom moves 1.5 Å. At a charge of +3, one H atom nearby moves 2.8 Å, and then has 1 Os at 1.68 Å, while one other H atom moves 2.3 Å.", "By these energies the crystal can't form from H₂ at 1000 K and 1 bar (−0.71 eV for H), so the growth that needs the least of that gas is taken, whether or not it is the best.", "These further numbers aren't settled. The distortion that traps the hole costs 1.22 eV, so that its light would peak at 2.45 eV.", "At a charge of +3, but for the move of the valence-band top to HSE06's, holes are bound hardly more deeply than in the perfect crystal, if at all, and may lie on the host. So that charge isn't counted. Whether a charge more positive than +1 is stable isn't known, since that turns on an energy that this method can't give.", "These numbers aren't settled, and are only for information. With the Fermi level at the valence-band top, the formation energy came out at −3.18 eV at a charge of +3 and −1.41 eV at +2. Counted from the valence-band top, the runs put the level (+3/+1) at 1.55 eV.", "With the Fermi level at the valence-band top, the formation energy is 2.93 eV at a charge of 0. By these runs that charge is never stable.", "With the Fermi level less than 0.07 eV above the valence-band top, or less than 0.74 eV below the conduction-band bottom, its energy is below zero, so it would form until it had pushed the Fermi level back."], "on_the_method": {"known_error": "This sort of defect wasn't checked systematically, but donors' levels deeper than 0.1 eV were 0.4 eV from measured ones on average, and anion vacancies' 0.6 eV; formation energies were 0.5 eV off for Schottky and Frenkel pairs, nearly all in halides, and a like calculation of neutral oxygen vacancies was 0.8 eV off."}}, "run_times": {"this_property": ["Our DFT code, HSE06 single point with band energies (40 atoms, 16 k-points, bands at 1 k-point): 35 s on 16 vCPUs (AMD EPYC).", "Our DFT code, r²SCAN single point with band energies (40 atoms, 72 k-points, bands at 4 k-points): 14 s on 4 vCPUs (AMD EPYC).", "Our DFT code, r²SCAN DFPT Γ-point phonons, permittivity and Born charges with their ground state (40 atoms, 50 k-points, further k-points of its own for the field's response): 68 s on 16 vCPUs (AMD EPYC).", "pydefect, finite-size charge corrections, 24 runs: 2 to 8 s each on 4 vCPUs, summing to 92 s.", "Its runs, timed or not, include those on the perfect crystal, and any on an element, but not those behind its hull of competing phases."]}}